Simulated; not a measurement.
{"formula": "Gd2Te4O11", "space_group": "C2/c", "property": "band gap", "method": {"name": "HSE06, without phonons or spin–orbit coupling, but for the values that name the coupling", "program": "dft", "known_error": "In our tests on crystals other than halides to which it gave 4 to 6 eV, HSE06 missed 14 measured band gaps by 0.4 eV on average, nearly always too narrow, and 28 edges of absorption by as much, either way."}, "notes": ["HSE06's band edges were sought on its k-mesh, at points where the ground state's bands lie at or near their edges, and where its own levels pointed to a narrower gap. So a place that symmetry doesn't fix is usually taken from those bands, and is only rough.", "That is with the moments along c, and is only an estimate, since a magnet's band edges may be other states in the two methods.", "Coordinates of k are in the reciprocal axes of the conventional cell.", "The remaining notes are on the crystal's structure and ground state.", "r²SCAN can choose the wrong magnetic order, or give one to a crystal that really has none."], "structure": {"cell": {"a": 12.508, "b": 5.176, "c": 16.238, "beta": 105.54}, "sites": [["Gd", "8f", 0.1184, 0.2477, 0.0369], ["Te", "8f", 0.1202, 0.2223, 0.6993], ["Te", "8f", 0.1298, 0.2196, 0.3738], ["O", "4e", 0, 0.6515, 0.25], ["O", "8f", 0.0244, 0.0854, 0.5976], ["O", "8f", 0.0716, 0.3866, 0.4546], ["O", "8f", 0.1462, 0.4462, 0.1683], ["O", "8f", 0.2076, 0.0428, 0.9453], ["O", "8f", 0.2472, 0.0658, 0.6267]], "relaxed_in": "r²SCAN", "starting_structure": "a measured one from the Crystallography Open Database"}, "values": {"band_gap_eV": 4.65, "gap_type": "indirect", "valence_top_at": "Γ", "conduction_bottom_at": "near k = (0, 0.57, 0)", "least_direct_gap_eV": 4.77, "least_direct_gap_at": "near k = (1, 0.39, 0)", "band_gap_with_spin_orbit_eV": 4.62}, "ground_state": {"method": "r²SCAN", "program": "dft", "energy_above_hull_meV_per_atom": 0, "band_gap_eV": 3.81, "band_gap_with_spin_orbit_eV": 3.78, "magnetic_order": "antiferromagnetic"}, "notes_on_the_results": {"notes": ["The gap with spin–orbit coupling is HSE06's, less the 0.03 eV that the coupling takes from the gap in r²SCAN on this structure."]}, "run_times": {"this_property": ["HSE06 single point with band energies (34 atoms, 15 k-points, bands at 8 k-points, spin-polarised): 89 s on 32 vCPUs (AMD EPYC)."]}}